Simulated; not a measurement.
{"formula": "Ca2Cu3O4Br2", "space_group": "I4/mmm", "property": "electric field gradients and quadrupole couplings", "method": {"name": "r²SCAN+U (U = 3 eV on Cu)", "program": "dft", "known_error": "In our tests on 74 crystals, none a known magnet or with a U, 83 quadrupole couplings lay typically 10% from the measured ones, but small ones can be far off, and in four salts with nearly degenerate d orbitals Fe's Mössbauer splittings were mostly 1.6 to 3 times too large."}, "notes": ["The gradients are for atoms at rest. Vzz is the tensor's principal value of largest size. A coupling is the size of eQVzz/h, for the isotope's tabulated quadrupole moment Q (Stone, IAEA, INDC(NDS)-0833, 2021). A site's number counts its element's sites in the structure's order.", "The remaining notes are on the crystal's structure and ground state.", "In our tests on ten oxides and oxychlorides of divalent Cu, the gap in r²SCAN with a U missed measured ones by 0.4 eV on average, and was from 1.0 too narrow to 0.4 too wide.", "r²SCAN+U can choose the wrong magnetic order, or give one to a crystal that really has none."], "caution": "Some of these results are doubtful; see the notes after them.", "structure": {"cell": {"a": 5.425, "c": 12.572}, "sites": [["Ca", "4e", 0, 0, 0.3744], ["Cu", "2a", 0, 0, 0], ["Cu", "4c", 0, 0.5, 0], ["O", "8h", 0.2558, 0.2558, 0], ["Br", "4d", 0, 0.5, 0.25]], "relaxed_in": "r²SCAN+U (U = 3 eV on Cu)", "starting_structure": "a calculated one from the Open Quantum Materials Database"}, "values": {"sites": {"Ca": {"Vzz_1e21_V_per_m2": 0.5, "asymmetry": 0.0, "isotope": "43Ca", "quadrupole_coupling_size_MHz": 0.492, "highest_NQR_line_MHz": 0.105}, "Cu1": {"Vzz_1e21_V_per_m2": -7.67, "asymmetry": 0.0, "Vzz_axis": "along c", "isotope": "63Cu", "quadrupole_coupling_size_MHz": 40.8, "highest_NQR_line_MHz": 20.4}, "Cu2": {"Vzz_1e21_V_per_m2": -8.54, "asymmetry": 0.15, "Vzz_axis": "along c", "isotope": "63Cu", "quadrupole_coupling_size_MHz": 45.4, "highest_NQR_line_MHz": 22.8}, "O": {"Vzz_1e21_V_per_m2": 6.82, "asymmetry": 0.96, "isotope": "17O", "quadrupole_coupling_size_MHz": 4.22, "highest_NQR_line_MHz": 1.13}, "Br": {"Vzz_1e21_V_per_m2": 0.99, "asymmetry": 0.0, "isotope": "79Br", "quadrupole_coupling_size_MHz": 7.38, "highest_NQR_line_MHz": 3.69}}}, "ground_state": {"method": "r²SCAN+U", "program": "dft", "energy_above_hull_meV_per_atom": 22, "magnetic_order": "ferrimagnetic", "kind_of_order_is_decided_in_this_method": false}, "notes_on_the_results": {"notes": ["By Löwdin's projections, Cu1's d orbitals hold 9.30 electrons, and dxy + dx²−y² − (dxz + dyz)/2 − dz² is −0.60, with z along the axis of Vzz; Cu2's d orbitals hold 9.31 electrons, and dxy + dx²−y² − (dxz + dyz)/2 − dz² is −0.58, with z along the axis of Vzz. These counts move charge from anions to cations, so they compare only between sites with like neighbours, and to about 0.03 electron. A positive imbalance makes Vzz more positive, but uneven p orbitals, which aren't counted, often outweigh it.", "The gradients are those of the magnetic state, whose order, uneven filling of the orbitals or slight distortion can give a site a gradient or an asymmetry that the structure's symmetry forbids. Where it makes a site's atoms differ, the largest is given. Vzz runs from −8.54 to −8.29 at Cu2. An NQR line leaves out the hyperfine field of that order, which would split it.", "Where the asymmetry is near 1, Vzz's sign and axis say little.", "The remaining notes are on the crystal's structure and ground state.", "The magnetic order is undecided, since the lowest states are too close to rank with confidence.", "The gap depends on the order: in r²SCAN+U and on the same k-points, another state, with opposed spins and no net moment, has a gap that is 0.05 eV narrower.", "The electrons with a U may settle in several states, and this is the lowest that a search found in this cell."]}, "run_times": {"this_property": ["r²SCAN+U single point with electric field gradients (11 atoms, 200 k-points, spin-polarised): 63 s on 4 vCPUs (Intel Xeon).", "r²SCAN+U single point (11 atoms, 200 k-points, spin-polarised): 78 s on 4 vCPUs (Intel Xeon).", "Together these used 9.4 vCPU-minutes."]}}